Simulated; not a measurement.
{"formula": "La2ZnO4", "space_group": "Pnma", "property": "Seebeck coefficient against doping and temperature", "of": {"carriers": "holes"}, "method": {"name": "Boltzmann equation at a constant relaxation time, on r²SCAN's bands with spin–orbit coupling", "program": "The DFT code and BoltzTraP2 26.3.1", "known_error": "In our only tests with gaps over 1 eV in r²SCAN, on three oxides and TiCoSb, whose gaps reach 2.2 eV, it fell short of all 14 measured coefficients, typically by a third. Our checks add no k-points between the lines that a note describes, so a value can occasionally be off by several times what they show, above all where many bands cross near an edge, as in a supercell."}, "notes": ["Each mass is that of one parabolic band with as many holes and the same conductivity or Seebeck coefficient.", "The values without an axis are for grains of all orientations side by side.", "While one sign of carrier conducts, the coefficient depends on how the relaxation time changes with energy, and not on its length. The second set of values has scattering in proportion to the density of states, which in doped crystals missed measurements by more, nearly always falling short, and sometimes had the wrong sign.", "Doping only moves the Fermi level in the static crystal's bands, which is crude at 10²¹ per cm³. Phonon drag and polarons are left out, and whether the crystal can be so doped or so heated isn't calculated.", "The remaining notes are on the crystal's structure and ground state.", "The gap in r²SCAN is typically 20 to 30% too narrow, by our tests."], "caution": "Some of these results are doubtful; see the notes after them.", "values": {"net_doping_per_cm3": [1e+18, 1e+19, 1e+20, 1e+21], "seebeck_coefficient_microvolt_per_K": {"300 K": [696, 498, 303, 129], "600 K": [782, 583, 385, 192], "900 K": [822, 624, 426, 229]}, "seebeck_coefficient_with_scattering_by_density_of_states_microvolt_per_K": {"300 K": [618, 420, 226, 55], "600 K": [722, 523, 326, 138], "900 K": [778, 580, 382, 189]}, "seebeck_coefficient_by_axis_microvolt_per_K": {"a": {"300 K": [705, 507, 312, 135], "600 K": [778, 579, 381, 184], "900 K": [808, 610, 411, 212]}, "b": {"300 K": [694, 496, 302, 138], "600 K": [810, 611, 414, 226], "900 K": [861, 662, 464, 270]}, "c": {"300 K": [674, 476, 280, 105], "600 K": [776, 578, 380, 193], "900 K": [834, 636, 438, 245]}}, "conductivity_over_relaxation_time_1e18_per_ohm_m_s": {"300 K": [0.0091, 0.091, 0.88, 6.9], "600 K": [0.005, 0.05, 0.49, 4.3], "900 K": [0.0034, 0.034, 0.34, 3.1]}, "conductivity_over_relaxation_time_by_axis_1e18_per_ohm_m_s": {"a": {"300 K": [0.017, 0.17, 1.7, 14], "600 K": [0.0097, 0.097, 0.96, 8.4], "900 K": [0.0063, 0.063, 0.63, 5.7]}, "b": {"300 K": [0.0033, 0.033, 0.32, 2.4], "600 K": [0.002, 0.02, 0.2, 1.8], "900 K": [0.0016, 0.016, 0.16, 1.5]}, "c": {"300 K": [0.0068, 0.068, 0.65, 4.4], "600 K": [0.0033, 0.033, 0.32, 2.7], "900 K": [0.0023, 0.023, 0.23, 2.1]}}, "fermi_level_below_the_valence_band_top_eV": {"300 K": [-0.15, -0.09, -0.03, 0.05], "600 K": [-0.37, -0.25, -0.13, 0.0], "900 K": [-0.61, -0.43, -0.25, -0.06]}, "conductivity_mass_in_electron_masses": {"300 K": [3.1, 3.1, 3.2, 4.1], "600 K": [5.6, 5.6, 5.7, 6.5], "900 K": [8.2, 8.2, 8.3, 9.1]}, "seebeck_mass_in_electron_masses": {"300 K": [4.8, 4.8, 4.8, 4.9], "600 K": [4.7, 4.7, 4.6, 4.5], "900 K": [4.3, 4.2, 4.2, 4.1]}, "highest_power_factor_over_relaxation_time_1e10_W_per_m_K2_s": {"300 K": 12, "600 K": 16, "900 K": 16}, "doping_at_that_power_factor_per_cm3": {"300 K": 6e+20, "600 K": 1e+21, "900 K": 1e+21}, "seebeck_coefficient_at_that_power_factor_microvolt_per_K": {"300 K": 169, "600 K": 192, "900 K": 229}, "gap_of_these_bands_eV": 3.29}, "structure": {"cell": {"a": 11.389, "b": 3.835, "c": 11.044}, "sites": [["La", "4c", 0.0972, 0.25, 0.1935], ["La", "4c", 0.113, 0.25, 0.5931], ["Zn", "4c", 0.1896, 0.25, 0.8838], ["O", "4c", 0.0177, 0.25, 0.3932], ["O", "4c", 0.0339, 0.25, 0.8268], ["O", "4c", 0.2535, 0.25, 0.0368], ["O", "4c", 0.2799, 0.25, 0.7403]], "relaxed_in": "r²SCAN", "starting_structure": "a calculated one from the Materials Project"}, "ground_state": {"method": "r²SCAN", "program": "dft", "energy_above_hull_meV_per_atom": 37, "magnetic_order": "none"}, "notes_on_the_results": {"notes": ["The bands have a gap of 3.29 eV, against a gap of 3.29 eV without spin–orbit coupling. r²SCAN puts empty f bands too low and filled ones too high, so these results would be unreliable if the narrow f bands of La lay near a band edge, which this calculation doesn't tell.", "Within 0.3 eV of their top, the valence bands have maxima at a point near k = (0, 0.25, 0) (2 valleys), at the zone-boundary point k = (0, 0.5, 0.5) (one valley, 0.06 eV lower), at Γ (one valley, 0.09 eV lower), at a point near k = (0, 0.33, 0.5) (2 valleys, 0.19 eV lower) and further off at other points. Here k is in the reciprocal axes of the conventional cell. Valleys with a barrier of under 15 meV between them count as one. Where two bands cross, the interpolation can make the crossing look like a valley.", "The sums count the calculated bands' states within 1.2 eV of the band edges, with BoltzTraP2's limit on the Fermi function's argument (fd._FD_XMAX) set to 60. For the second set, our script finds the mean squared velocity at each energy in bins of 0.005 meV, on up to eight randomly shifted k-meshes.", "BoltzTraP2 interpolated the bands from 257 k-points that symmetry leaves distinct, and misses further points near the edges by about 1 meV. The crystal's lattice planes lie up to 11.4 Å apart, so each k-point near a band edge was put on a line of 12 across the zone, at right angles to those planes. As a check, the sums were repeated with lines of half as many, and with a Fourier series that is smoother from one line to the next, each time with other random shifts. That changes the given tables of Seebeck coefficients and conductivities by 2% or less, with a coefficient's size taken as at least 86 μV/K and at most 500.", "The highest power factor is sought among the dopings of 10¹⁷ to 10²¹ per cm³ that give the coefficient the carriers' own sign, and leave the Fermi level within 0.5 eV of the gap. At 600 and 900 K it is still rising at one of those limits."]}, "run_times": {"this_property": ["r²SCAN+SOC single point with band energies, 3 runs (28 atoms, 20 k-points): from 36 s (bands at 12 k-points) to 2.0 min (bands at 91 k-points) on 16 vCPUs (AMD EPYC), summing to 3.4 min.", "r²SCAN+SOC single point with band energies (28 atoms, 20 k-points, bands at 172 k-points): 8.3 min on 16 vCPUs (Intel Xeon).", "BoltzTraP2, band interpolation and Boltzmann transport, 3 runs (28 atoms, 27 bands): from 13 s to 14 s (both of those: 257 irreducible k-points) on 4 vCPUs (AMD EPYC), summing to 41 s.", "BoltzTraP2, band interpolation and search for valleys (28 atoms, 27 bands, 91 irreducible k-points): 2 s on 4 vCPUs (AMD EPYC).", "Together these used 3.2 vCPU-hours."]}}